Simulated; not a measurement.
{"formula": "DyMoB4", "space_group": "Pbam", "property": "Seebeck coefficient against doping and temperature", "of": {"carriers": "holes"}, "method": {"name": "Boltzmann equation at a constant relaxation time, on HSE06's bands without spin–orbit coupling, as our own script fitted them to its levels and r²SCAN's", "program": "Our DFT code and BoltzTraP2 26.3.1", "known_error": "In our tests on 16 doped crystals with gaps under 1 eV in r²SCAN, it missed 66 measured coefficients by 20 μV/K in the median, and nine in ten by under 70. Those tests were with spin–orbit coupling."}, "notes": ["BoltzTraP2 interpolated the bands from 426 k-points that symmetry leaves distinct, and misses further points near the edges by about 3 meV.", "Each mass is that of one parabolic band with as many holes and the same conductivity or Seebeck coefficient. Those are of the holes alone, and count the undoped crystal's own among them.", "The values without an axis are for grains of all orientations side by side.", "While one sign of carrier conducts, the coefficient depends on how the relaxation time changes with energy, and not on its length. The second set of values has scattering in proportion to the density of states, which in doped crystals missed measurements by more, nearly always falling short, and sometimes had the wrong sign.", "The highest power factor is sought among the dopings of 10¹⁷ to 10²¹ per cm³ that give the coefficient the carriers' own sign, and leave the Fermi level within 0.5 eV of the gap.", "Doping only moves the Fermi level in the static crystal's bands, which is crude at 10²¹ per cm³. Phonon drag and polarons are left out, and whether the crystal can be so doped or so heated isn't calculated.", "The remaining notes are on the crystal's structure and ground state.", "Dy is calculated as trivalent, with its 4f electrons held in the core, so their moment and levels are left out. Its PAW file is pslibrary's, regenerated with an added f projector that was set by agreement with VASP.", "In an intermetallic compound, boride, carbide or silicide of a transition metal, the gap in r²SCAN can be too wide as well as too narrow."], "caution": "Some of these results are doubtful; see the notes after them.", "values": {"net_doping_per_cm3": [1e+18, 1e+19, 1e+20, 1e+21], "seebeck_coefficient_microvolt_per_K": {"300 K": [567, 370, 180, 28], "600 K": [184, 415, 237, 65], "900 K": [-11, 117, 264, 103]}, "seebeck_coefficient_with_scattering_by_density_of_states_microvolt_per_K": {"300 K": [486, 296, 146, 13], "600 K": [220, 383, 208, 30], "900 K": [78, 175, 233, 53]}, "seebeck_coefficient_by_axis_microvolt_per_K": {"a": {"300 K": [528, 332, 153, 35], "600 K": [-22, 382, 225, 73], "900 K": [-175, -45, 246, 109]}, "b": {"300 K": [534, 338, 154, 51], "600 K": [-257, 349, 232, 121], "900 K": [-304, -199, 259, 183]}, "c": {"300 K": [586, 388, 190, 24], "600 K": [363, 430, 240, 58], "900 K": [160, 250, 269, 93]}}, "conductivity_over_relaxation_time_1e18_per_ohm_m_s": {"300 K": [0.057, 0.56, 5.6, 39], "600 K": [0.14, 0.52, 4.9, 37], "900 K": [1.1, 1.2, 4.3, 32]}, "conductivity_over_relaxation_time_by_axis_1e18_per_ohm_m_s": {"a": {"300 K": [0.042, 0.41, 3.4, 21], "600 K": [0.1, 0.31, 2.8, 20], "900 K": [0.92, 0.87, 2.4, 18]}, "b": {"300 K": [0.013, 0.13, 1.1, 6.6], "600 K": [0.052, 0.1, 0.91, 7.4], "900 K": [0.55, 0.47, 0.91, 8.1]}, "c": {"300 K": [0.11, 1.2, 12, 89], "600 K": [0.25, 1.1, 11, 82], "900 K": [1.8, 2.2, 9.7, 71]}}, "undoped_seebeck_coefficient_microvolt_per_K": {"300 K": 3, "600 K": -17, "900 K": -27}, "undoped_seebeck_coefficient_with_scattering_by_density_of_states_microvolt_per_K": {"300 K": -32, "600 K": 47, "900 K": 66}, "undoped_seebeck_coefficient_by_axis_microvolt_per_K": {"a": {"300 K": -247, "600 K": -224, "900 K": -188}, "b": {"300 K": -584, "600 K": -411, "900 K": -314}, "c": {"300 K": 360, "600 K": 216, "900 K": 147}}, "undoped_conductivity_over_relaxation_time_1e18_per_ohm_m_s": {"300 K": 0.00033, "600 K": 0.13, "900 K": 1.1}, "undoped_conductivity_over_relaxation_time_by_axis_1e18_per_ohm_m_s": {"a": {"300 K": 0.00032, "600 K": 0.11, "900 K": 0.93}, "b": {"300 K": 0.00017, "600 K": 0.063, "900 K": 0.56}, "c": {"300 K": 0.00051, "600 K": 0.2, "900 K": 1.8}}, "undoped_carriers_of_each_sign_per_cm3": {"300 K": 2900000000000000.0, "600 K": 1.2e+18, "900 K": 1.3e+19}, "fermi_level_below_the_valence_band_top_eV": {"300 K": [-0.1, -0.03, 0.04, 0.22], "600 K": [-0.22, -0.13, -0.01, 0.21], "900 K": [-0.24, -0.21, -0.07, 0.18]}, "conductivity_mass_in_electron_masses": {"300 K": [0.5, 0.5, 0.51, 0.73], "600 K": [0.56, 0.56, 0.57, 0.77], "900 K": [0.65, 0.65, 0.67, 0.87]}, "seebeck_mass_in_electron_masses": {"300 K": [1.8, 1.8, 1.7, 0.92], "600 K": [1.5, 1.5, 1.4, 1.1], "900 K": [1.4, 1.4, 1.3, 1.2]}, "highest_power_factor_over_relaxation_time_1e10_W_per_m_K2_s": {"300 K": 18, "600 K": 31, "900 K": 42}, "doping_at_that_power_factor_per_cm3": {"300 K": 1e+20, "600 K": 2e+20, "900 K": 4e+20}, "seebeck_coefficient_at_that_power_factor_microvolt_per_K": {"300 K": 167, "600 K": 179, "900 K": 171}, "gap_of_these_bands_eV": 0.49}, "structure": {"cell": {"a": 6.015, "b": 11.622, "c": 3.62}, "sites": [["Dy", "4g", 0.1272, 0.1495, 0], ["Mo", "4g", 0.1287, 0.4169, 0], ["B", "4h", 0.0241, 0.6934, 0.5], ["B", "4h", 0.1139, 0.5474, 0.5], ["B", "4h", 0.1337, 0.9681, 0.5], ["B", "4h", 0.2139, 0.814, 0.5]], "relaxed_in": "r²SCAN", "starting_structure": "a calculated one from the Materials Project"}, "ground_state": {"method": "r²SCAN", "program": "our DFT code", "energy_above_hull_meV_per_atom": 0, "magnetic_order_without_4f_moments": "none"}, "notes_on_the_results": {"notes": ["The bands are r²SCAN's, corrected by a fit to HSE06's own levels at 58 k-points. Near the edges the fit misses a point that is left out of it by about 8 meV, on average.", "The bands have a gap of 0.49 eV, against a gap of 0.30 eV in r²SCAN. The 4f electrons of Dy are held in the core. That leaves out their moments, which would scatter the carriers, and their levels, which may lie in the gap and trap them.", "Within 0.3 eV of their top, the valence bands have maxima at a point near k = (0.27, 0, 0) (2 valleys) and at the zone-boundary point k = (0.5, 0, 0) (one valley, shared by 2 bands, 0.03 eV lower). Here k is in the reciprocal axes of the conventional cell. Valleys with a barrier of under 15 meV between them count as one.", "These bands leave out spin–orbit coupling, which our DFT code can't give with the PAW files that we made to hold 4f in the core. It would change the coefficient wherever it splits or moves a band's edge. In VASP's r²SCAN, the bands have a gap of 0.29 eV with it, and a gap of 0.30 eV without.", "The undoped crystal's own electrons and holes change the coefficient by 10 μV/K or more up to 10¹⁹ per cm³ at 600 K and up to 10²⁰ at 900 K, and the second set's often at heavier doping and lower temperature too. Those values, of which some even have their sign reversed, hang on the gap, and on giving electrons and holes the same relaxation time.", "The undoped values hang on the gap, and the coefficient above all on the assumption that electrons and holes have the same relaxation time. At 300, 600 and 900 K the two sets disagree even in its sign, so the bands alone don't settle it. At 300 K they hold only for a perfect crystal, since a real one's defects can outnumber so few carriers."]}, "run_times": {"this_property": ["Our DFT code, r²SCAN single point with band energies, 4 runs (24 atoms, 72 k-points): from 12 s (bands at 40 k-points) to 25 s (bands at 172 k-points) on 16 vCPUs (Intel Xeon), summing to 80 s.", "Our DFT code, r²SCAN single point with band energies, 4 runs (24 atoms, 72 k-points): from 18 s (bands at 4 k-points) to 36 s (bands at 11 k-points) on 4 vCPUs (Intel Xeon), summing to 2.0 min.", "Gaussian-process model of a hybrid's correction to the bands, 4 runs: 1 to 2 s each on 4 vCPUs (AMD EPYC), summing to 7 s.", "Our DFT code, HSE06 single point with band energies, 3 runs (24 atoms, 30 k-points, light settings): from 3.1 min (bands at 18 k-points) to 5.0 min (bands at 14 k-points) on 16 vCPUs (Intel Xeon), summing to 12 min.", "BoltzTraP2, band interpolation and Boltzmann transport (24 atoms, 12 bands, 426 irreducible k-points): 14 s on 4 vCPUs (AMD EPYC).", "BoltzTraP2, band interpolation and search for valleys (24 atoms, 12 bands, 426 irreducible k-points): 10 s on 4 vCPUs (AMD EPYC).", "Together these used 3.7 vCPU-hours."]}}